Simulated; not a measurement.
{"material": "amorphous SiO₂/largely crystalline HfO₂ with an oxide layer of 50% La and 50% Li", "family": "dipole layers between amorphous silica and largely crystalline hafnia", "design": {"dopant": "La", "codopant": "Li", "share": 50}, "added_cations_1e14_per_cm2": {"La": 3.63, "Li": 3.63}, "method": "Learned potentials made this structure. NEP89 quenched the two films, and PET-MAD relaxed them, and then, with every mass set to 25 u, melted the middle of the stack at 5000 K, held it at 3200 K for 4.5 ps, cooled it to 1400 K in 9 ps and then to 100 K, and relaxed it. r²SCAN at 500 eV (PAW, Γ point, dipole correction) then relaxed it for up to 12 steps, towards 0.12 eV/Å. Atoms tagged 0 stayed where the potentials put them, and those tagged 2 moved as one body. The undoped stacks' and crystalline oxides' values were calculated beforehand in the DFT code, with the same PAW files. A threshold shift is the vacuum step of a blank, which is the same stack with a layer of HfO₂, less this stack's.", "check_against_measurements": "This method missed its check: for six elements, differences between mean shifts were 0.32 V off, where 0.25 was allowed and predicting no change gives 0.44. That supports a large change's direction, and not its size. The other quantities are unchecked. No measured shift was compared for Li.", "limits": "There is no silicon channel, gate metal or fixed charge, and the layer was put at the interface by hand. The potentials have no explicit long-range electrostatics. PET-MAD's energies favour large dipoles more than r²SCAN's do, so it probably exaggerates differences between layers. The slab's free faces can set its gap. The melt's height is fixed by an assumed volume for each oxide, which the added thickness mostly repeats.", "note": "This is one small glass. Its step scatters from glass to glass by 0.6 to 1.2 V, depending on the layer, so only the mean of many is a prediction. A state's shares are as the DFT code divides it among the atoms, and another division would give other shares.", "zero_of_the_shifts": "The blank only adds HfO₂ to HfO₂, which should shift nothing, yet its vacuum step lies 0.26 ± 0.05 V from that of the stack with no layer, for an unknown cause. So the zero of these shifts is unsure by about that much, and those from the blank were mostly more negative than the measured ones.", "threshold_shift_of_all_cells_V": {"mean": -0.989, "standard_error": 0.079, "cells": 128, "mean_from_the_stack_with_no_layer": -0.724}, "r2SCAN": {"vacuum_step_hafnia_less_silica_eV": -1.278, "slab_gap_eV": 4.123, "highest_filled_state_shares": {"O": 0.89, "Si": 0.0, "Hf": 0.02, "La": 0.07, "Li": 0.01}, "lowest_empty_state_shares": {"O": 0.4, "Si": 0.0, "Hf": 0.6, "La": 0.0, "Li": 0.0}, "threshold_shift_V": -0.583, "largest_force_left_eV_per_angstrom": 0.053, "dopants": {"La": {"effective_coordination_number": 4.85, "oxygen_bond_angstrom": 2.395, "share_of_its_oxygens_on_Si": 0.5, "share_of_its_oxygens_on_Hf": 0.5}, "Li": {"effective_coordination_number": 3.23, "oxygen_bond_angstrom": 1.954, "share_of_its_oxygens_on_Si": 0.62, "share_of_its_oxygens_on_Hf": 0.38}}, "Si_O_Si_bridges": 44, "oxygens_on_one_Si": 8, "O_O_bonds": 0}, "structure_from_the_learned_potentials": {"cell_angstrom": [10.5, 10.5, 28.0], "elements": "O O O O Si O Si O O O O O Si O O Si Si Si O Si Si O O O Si O Si O O Si O O O Si O O O O O Si Si O O Si O O O O O Si Si O O O O O O Si Si O Si O O O Si Si O O Si O O Si O Hf Hf O O O O O O O O O O O O Hf O O Hf Hf O O O Hf Hf O O Hf O Hf Hf O Hf Hf Hf Hf O O Hf O Hf O O O O O O O O O O Hf O O O O Hf Hf Hf Hf O O O O Hf O Hf O O Hf O O La Li O La O Li La O O La O Li O O Li O", "tags": "0100111100100001010001101111000100100000111011001000101111110001101011012121122222111221122212221112111211211122221211112111212221121222222121111111111111111111", "positions_angstrom": [[7.958, 3.794, 7.423], [5.909, 8.437, 9.85], [5.118, 6.359, 5.123], [9.864, 5.05, 5.872], [2.91, 9.682, 9.347], [1.056, 2.897, 9.708], [3.47, 5.072, 10.294], [5.959, 10.439, 11.959], [9.252, 0.925, 7.574], [0.346, 1.408, 5.441], [4.662, 4.492, 11.339], [6.62, 9.999, 7.437], [1.799, 3.466, 8.385], [5.679, 4.941, 7.212], [5.818, 0.955, 5.264], [0.795, 6.506, 11.367], [1.825, 1.175, 6.119], [7.59, 6.537, 14.478], [1.164, 7.209, 6.33], [4.845, 2.131, 5.814], [5.746, 4.946, 5.579], [6.338, 3.752, 9.457], [6.377, 2.371, 11.574], [1.703, 10.051, 6.124], [1.749, 1.858, 10.768], [5.007, 7.584, 12.231], [8.343, 6.098, 11.623], [7.32, 4.837, 11.605], [5.318, 7.782, 7.452], [0.31, 5.913, 6.904], [3.46, 8.271, 5.778], [2.966, 2.297, 11.684], [8.858, 8.914, 8.603], [5.643, 9.071, 8.386], [3.287, 8.779, 10.66], [2.117, 8.838, 8.203], [7.311, 4.863, 5.114], [4.976, 3.59, 5.062], [1.847, 2.175, 7.407], [2.095, 8.552, 6.604], [9.444, 7.5, 9.208], [0.019, 9.701, 12.575], [7.492, 0.594, 9.737], [9.296, 1.217, 5.945], [9.925, 5.647, 11.811], [3.222, 4.038, 9.051], [4.357, 10.012, 8.704], [9.771, 6.56, 7.929], [8.302, 6.866, 10.187], [6.4, 3.652, 7.896], [5.002, 7.804, 5.852], [8.697, 2.614, 5.368], [0.314, 7.476, 10.124], [8.28, 0.032, 5.395], [9.971, 0.179, 10.071], [8.476, 0.831, 12.158], [4.163, 6.475, 9.875], [8.834, 0.045, 8.915], [7.065, 0.889, 11.324], [2.009, 5.45, 10.958], [6.719, 10.214, 5.799], [3.318, 1.574, 5.541], [5.481, 2.404, 7.324], [0.562, 1.61, 11.893], [9.976, 0.403, 11.686], [8.514, 4.124, 5.926], [2.18, 0.499, 9.916], [6.064, 8.851, 5.175], [6.162, 3.87, 11.03], [9.136, 6.458, 14.947], [1.253, 4.799, 7.636], [4.652, 7.801, 10.711], [6.378, 2.328, 21.114], [8.83, 9.428, 18.821], [7.842, 2.325, 22.506], [5.105, 4.078, 19.329], [6.333, 0.408, 15.402], [1.124, 5.828, 21.117], [1.125, 9.332, 21.114], [1.127, 2.331, 21.124], [9.1, 9.341, 20.916], [3.888, 7.582, 22.873], [10.218, 2.445, 17.296], [10.188, 0.547, 19.25], [4.231, 3.121, 14.68], [6.695, 4.073, 22.936], [3.852, 9.342, 20.917], [0.753, 0.668, 17.291], [7.866, 0.991, 18.159], [3.887, 4.08, 22.883], [5.264, 7.576, 21.407], [7.847, 5.825, 22.505], [4.792, 9.174, 17.036], [1.45, 7.58, 22.926], [9.103, 2.329, 20.924], [5.258, 0.578, 21.406], [4.528, 4.902, 15.442], [5.09, 7.52, 19.235], [6.912, 9.318, 18.355], [0.009, 0.581, 21.408], [4.703, 0.512, 19.166], [6.299, 7.642, 17.327], [3.764, 9.11, 18.784], [6.7, 7.576, 22.932], [3.91, 5.65, 18.69], [6.086, 0.464, 17.332], [7.847, 9.329, 22.503], [3.941, 2.481, 18.773], [7.985, 4.214, 18.432], [2.312, 1.965, 17.584], [2.597, 5.828, 22.503], [6.374, 9.327, 21.117], [2.595, 2.329, 22.511], [9.134, 4.08, 22.88], [9.955, 9.356, 17.172], [1.443, 0.578, 22.935], [3.39, 10.434, 13.447], [10.421, 4.037, 19.316], [1.99, 9.672, 18.024], [0.735, 0.415, 15.354], [9.134, 0.577, 22.881], [10.221, 7.724, 19.294], [2.64, 7.315, 18.623], [9.2, 5.718, 18.782], [6.692, 0.578, 22.932], [3.524, 5.963, 14.23], [3.885, 0.581, 22.879], [1.446, 4.082, 22.938], [0.012, 7.581, 21.404], [8.933, 2.535, 18.812], [0.975, 7.818, 17.626], [0.011, 4.077, 21.412], [8.09, 7.191, 18.032], [9.102, 5.831, 20.92], [9.139, 7.582, 22.873], [3.854, 5.826, 20.92], [2.596, 9.332, 22.501], [3.852, 2.333, 20.925], [5.259, 4.074, 21.411], [1.136, 7.875, 15.659], [6.376, 5.824, 21.121], [1.287, 3.905, 17.454], [5.2, 2.26, 17.23], [5.321, 5.918, 17.167], [5.263, 9.345, 13.924], [2.072, 9.074, 12.495], [0.283, 5.811, 17.43], [1.128, 5.817, 14.599], [2.598, 4.068, 19.045], [4.274, 0.932, 11.918], [2.302, 1.903, 14.096], [1.248, 7.291, 12.676], [1.24, 3.689, 15.412], [9.912, 9.022, 14.674], [6.921, 7.827, 15.329], [5.642, 2.14, 15.237], [6.418, 5.403, 14.54], [7.821, 7.016, 12.87], [4.852, 5.898, 12.887], [2.986, 5.069, 16.848]]}, "structure_after_r2SCAN": {"cell_angstrom": [10.5, 10.5, 28.0], "elements": "O O O O Si O Si O O O O O Si O O Si Si Si O Si Si O O O Si O Si O O Si O O O Si O O O O O Si Si O O Si O O O O O Si Si O O O O O O Si Si O Si O O O Si Si O O Si O O Si O Hf Hf O O O O O O O O O O O O Hf O O Hf Hf O O O Hf Hf O O Hf O Hf Hf O Hf Hf Hf Hf O O Hf O Hf O O O O O O O O O O Hf O O O O Hf Hf Hf Hf O O O O Hf O Hf O O Hf O O La Li O La O Li La O O La O Li O O Li O", "tags": "0100111100100001010001101111000100100000111011001000101111110001101011012121122222111221122212221112111211211122221211112111212221121222222121111111111111111111", "positions_angstrom": [[7.958, 3.794, 7.423], [5.931, 8.409, 9.829], [5.118, 6.359, 5.123], [9.864, 5.05, 5.872], [2.929, 9.63, 9.352], [1.128, 2.87, 9.742], [3.527, 5.017, 10.239], [6.113, 10.3, 11.961], [9.252, 0.925, 7.574], [0.346, 1.408, 5.441], [4.694, 4.402, 11.283], [6.62, 9.999, 7.437], [1.799, 3.466, 8.385], [5.679, 4.941, 7.212], [5.818, 0.955, 5.264], [0.813, 6.431, 11.305], [1.825, 1.175, 6.119], [7.756, 6.151, 14.338], [1.164, 7.209, 6.33], [4.845, 2.131, 5.814], [5.746, 4.946, 5.579], [6.348, 3.638, 9.447], [6.418, 2.281, 11.591], [1.703, 10.051, 6.124], [1.827, 1.791, 10.769], [5.049, 7.361, 12.139], [8.402, 5.981, 11.515], [7.371, 4.739, 11.515], [5.318, 7.782, 7.452], [0.31, 5.913, 6.904], [3.46, 8.271, 5.778], [3.089, 2.128, 11.668], [8.858, 8.914, 8.603], [5.643, 9.071, 8.386], [3.326, 8.663, 10.616], [2.117, 8.838, 8.203], [7.311, 4.863, 5.114], [4.976, 3.59, 5.062], [1.847, 2.175, 7.407], [2.095, 8.552, 6.604], [9.458, 7.505, 9.199], [0.097, 9.582, 12.46], [7.528, 0.574, 9.737], [9.296, 1.217, 5.945], [9.974, 5.49, 11.621], [3.252, 4.002, 8.996], [4.357, 10.012, 8.704], [9.771, 6.56, 7.929], [8.309, 6.84, 10.144], [6.4, 3.652, 7.896], [5.002, 7.804, 5.852], [8.697, 2.614, 5.368], [0.334, 7.463, 10.114], [8.28, 0.032, 5.395], [10.023, 0.178, 10.036], [8.577, 0.817, 12.141], [4.233, 6.389, 9.76], [8.861, 0.042, 8.915], [7.155, 0.825, 11.34], [2.078, 5.434, 10.91], [6.719, 10.214, 5.799], [3.318, 1.574, 5.541], [5.481, 2.404, 7.324], [0.653, 1.533, 11.903], [10.055, 0.341, 11.66], [8.514, 4.124, 5.926], [2.179, 0.423, 9.915], [6.064, 8.851, 5.175], [6.191, 3.761, 11.014], [9.293, 5.886, 14.734], [1.253, 4.799, 7.636], [4.697, 7.688, 10.638], [6.672, 1.665, 20.981], [9.146, 8.776, 18.686], [8.136, 1.662, 22.373], [5.396, 3.433, 19.195], [6.644, -0.1, 15.328], [1.418, 5.165, 20.984], [1.419, 8.67, 20.98], [1.421, 1.668, 20.99], [9.394, 8.678, 20.783], [4.183, 6.919, 22.739], [10.529, 1.8, 17.177], [10.506, -0.108, 19.125], [4.53, 2.578, 14.612], [6.989, 3.41, 22.803], [4.146, 8.679, 20.784], [1.065, 0.03, 17.184], [8.2, 0.338, 18.02], [4.181, 3.417, 22.75], [5.559, 6.913, 21.274], [8.141, 5.162, 22.372], [5.097, 8.578, 16.928], [1.744, 6.918, 22.792], [9.397, 1.666, 20.791], [5.553, -0.085, 21.273], [4.72, 4.401, 15.257], [5.388, 6.872, 19.104], [7.221, 8.686, 18.274], [0.303, -0.082, 21.275], [4.998, -0.134, 19.056], [6.585, 7.029, 17.236], [4.053, 8.466, 18.661], [6.994, 6.913, 22.799], [4.215, 5.008, 18.545], [6.393, -0.158, 17.253], [8.141, 8.667, 22.369], [4.222, 1.84, 18.646], [8.294, 3.559, 18.287], [2.611, 1.35, 17.416], [2.891, 5.165, 22.369], [6.668, 8.664, 20.984], [2.89, 1.666, 22.378], [9.429, 3.417, 22.746], [10.263, 8.72, 17.029], [1.737, -0.085, 22.802], [3.572, 10.054, 13.324], [10.719, 3.394, 19.184], [2.301, 9.033, 17.889], [1.052, -0.174, 15.246], [9.428, -0.086, 22.748], [10.524, 7.073, 19.161], [2.942, 6.674, 18.477], [9.484, 5.076, 18.644], [6.986, -0.085, 22.798], [3.594, 5.368, 14.058], [4.179, -0.082, 22.746], [1.74, 3.419, 22.804], [0.306, 6.918, 21.271], [9.238, 1.889, 18.678], [1.274, 7.182, 17.485], [0.305, 3.415, 21.278], [8.374, 6.543, 17.914], [9.396, 5.168, 20.787], [9.433, 6.919, 22.74], [4.148, 5.163, 20.787], [2.89, 8.67, 22.368], [4.146, 1.67, 20.792], [5.553, 3.412, 21.278], [1.425, 7.229, 15.532], [6.67, 5.161, 20.987], [1.562, 3.293, 17.357], [5.51, 1.628, 17.154], [5.588, 5.32, 16.994], [5.484, 9.01, 13.85], [2.235, 8.878, 12.381], [0.545, 5.184, 17.287], [1.234, 5.233, 14.414], [2.89, 3.434, 18.926], [4.407, 0.699, 11.88], [2.502, 1.461, 14.049], [1.191, 7.145, 12.689], [1.438, 3.164, 15.31], [10.269, 8.49, 14.466], [7.176, 7.387, 15.283], [5.95, 1.646, 15.253], [6.527, 5.077, 14.29], [7.958, 6.87, 12.814], [4.955, 5.676, 12.815], [3.262, 4.443, 16.735]]}, "run_times": ["melt and quench of 2 cells with the learned potential PET-MAD, 64 runs (160 atoms): 3,018 to 5,734 s each on 4 vCPUs (AMD EPYC, Intel Xeon).", "r²SCAN relaxation, 128 runs (160 atoms): 147 to 932 s each on 16 vCPUs (AMD EPYC, Intel Xeon).", "HSE06 single point, 4 runs (160 atoms): 391 to 880 s each on 16 vCPUs (AMD EPYC, Intel Xeon)."]}